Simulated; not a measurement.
{"formula": "Pd8CuGe2", "space_group": "Immm", "property": "electric field gradients and quadrupole couplings", "method": {"name": "r²SCAN", "program": "our DFT code", "known_error": "In our tests on 74 crystals, 83 quadrupole couplings of various elements lay typically 10% from the measured ones, and within 25% four times in five, though small ones can be far off."}, "notes": ["The gradients are for atoms at rest. Vzz is the tensor's principal value of largest size. A coupling is the size of eQVzz/h, for the isotope's tabulated quadrupole moment Q (Stone, IAEA, INDC(NDS)-0833, 2021). A site's number counts its element's sites in the structure's order."], "caution": "Some of these results are doubtful; see the notes after them.", "values": {"sites": {"Pd1": {"Vzz_1e21_V_per_m2": 1.94, "asymmetry": 0.53, "isotope": "105Pd", "quadrupole_coupling_size_MHz": 30.9, "highest_NQR_line_MHz": 8.84}, "Pd2": {"Vzz_1e21_V_per_m2": -2.99, "asymmetry": 0.68, "isotope": "105Pd", "quadrupole_coupling_size_MHz": 47.7, "highest_NQR_line_MHz": 13.3}, "Pd3": {"Vzz_1e21_V_per_m2": 4.54, "asymmetry": 0.3, "isotope": "105Pd", "quadrupole_coupling_size_MHz": 72.5, "highest_NQR_line_MHz": 21.4}, "Cu": {"Vzz_1e21_V_per_m2": 1.1, "asymmetry": 0.33, "Vzz_axis": "along b", "isotope": "63Cu", "quadrupole_coupling_size_MHz": 5.87, "highest_NQR_line_MHz": 2.99}, "Ge": {"Vzz_1e21_V_per_m2": 1.62, "asymmetry": 0.33, "isotope": "73Ge", "quadrupole_coupling_size_MHz": 7.68, "highest_NQR_line_MHz": 1.27}}}, "structure": {"cell": {"a": 4.04, "b": 6.983, "c": 11.554}, "sites": [["Pd", "4g", 0, 0.3065, 0], ["Pd", "4i", 0, 0, 0.1425], ["Pd", "8l", 0, 0.2238, 0.3388], ["Cu", "2b", 0, 0.5, 0.5], ["Ge", "4j", 0.5, 0, 0.31]], "relaxed_in": "r²SCAN", "starting_structure": "a calculated one from the Alexandria database"}, "ground_state": {"method": "r²SCAN", "program": "our DFT code", "energy_above_hull_meV_per_atom": 27, "magnetic_order": "none"}, "notes_on_the_results": {"notes": ["At Cu, a coarser mesh of k-points changes the gradient by 7%.", "By Löwdin's projections, Cu's d orbitals hold 9.77 electrons, and dxy + dx²−y² − (dxz + dyz)/2 − dz² is 0.00, with z along the axis of Vzz. These counts move charge from anions to cations, so they compare only between sites with like neighbours, and to about 0.03 electron. A positive imbalance makes Vzz more positive, but uneven p orbitals, which aren't counted, often outweigh it.", "The gradient at Pd1, Pd2 and Pd3 is what is left of large parts that cancel. In our repeats of gradients over 0.3 × 10²¹ V/m² that passed our other checks, our DFT code's and VASP's sizes differed by over a quarter at 3 of 36 sites of Pd and 12 of 55 of Pt.", "At Pd1, Pd2, Pd3 and Ge, a coarser mesh of k-points may change the gradient by up to a quarter, or by 0.04 × 10²¹ V/m² where it is small."]}, "run_times": {"this_property": ["Our DFT code, r²SCAN single point with electric field gradients (11 atoms, 1,152 k-points): 21 s on 16 vCPUs (AMD EPYC).", "Our DFT code, r²SCAN single point with electric field gradients (11 atoms, 540 k-points): 41 s on 4 vCPUs (AMD EPYC).", "Our DFT code, r²SCAN single point (11 atoms, 540 k-points): 59 s on 4 vCPUs (AMD EPYC).", "Together these used 12 vCPU-minutes."]}}